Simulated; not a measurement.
{"formula": "TaC", "space_group": "Fm-3m", "property": "relaxed structure and formation energy", "method": {"name": "r²SCAN", "program": "dft", "known_error": "On alloys and other crystals with few anions or none in our tests, it missed measured formation enthalpies by 0.05 eV per atom and volumes by 1.5% on average. Its competing phases and elements may have used one too. Put on one zero, their energies agreed within 0.13 meV per atom in nine of ten, but about one magnetic run in fifty ended in another state."}, "notes": ["A learned potential took the relaxation's first steps, and DFT finished it. No distortion of lower symmetry was looked for, except any that an order of spins or orbitals brings, so the crystal may be unstable against one.", "The values with spin–orbit coupling rest on a further run, with no atom moved. All the others leave it out.", "The hull is built from a list of measured and predicted phases of these elements, in the same method. Most of those were relaxed by a learned potential and then loosely by DFT, which in a few left the potential's cell as it was.", "In our tests the cohesive energies of 22 transition metals missed by 0.4 eV per atom on average, and a compound carries its elements' errors in proportion.", "The states at the Fermi level are averaged over about 0.1 eV.", "The formation energy is relative to bcc Ta and graphite.", "Our list of phases has no other structure of this formula, so none was compared."], "structure": {"cell": {"a": 4.462}, "sites": [["Ta", "4a", 0, 0, 0], ["C", "4b", 0.5, 0.5, 0.5]], "relaxed_in": "r²SCAN", "before_relaxation": {"source": "a measured one from the Crystallography Open Database", "space_group": "Fm-3m", "cell": {"a": 4.454}, "sites": [["Ta", "4a", 0, 0, 0], ["C", "4b", 0.5, 0.5, 0.5]]}}, "values": {"formation_energy_eV_per_atom": -0.688, "energy_above_hull_meV_per_atom": 0, "cohesive_energy_eV_per_atom": 8.47, "band_gap_eV": 0.0, "states_at_fermi_level_per_eV_per_atom": 0.3, "unenhanced_sommerfeld_coefficient_mJ_per_K2_per_mol_of_atoms": 0.7, "density_g_per_cm3": 14.43, "volume_Å3_per_atom": 11.11, "magnetic_order": "none", "formation_energy_with_spin_orbit_eV_per_atom": -0.679, "band_gap_with_spin_orbit_eV": 0.0, "states_at_fermi_level_with_spin_orbit_per_eV_per_atom": 0.3, "dimensions_of_bonding": 3, "is_polar": false, "nearest_neighbours_Å": {"Ta–C": 2.23}, "neighbours": {"Ta": "6 C at 2.23 Å and 12 Ta at 3.16 Å [TaC₆ octahedron]", "C": "6 Ta at 2.23 Å"}, "lowest_mixture_of_other_formulas": [{"formula": "Ta6C5", "space_group": "P3_112", "share_of_atoms": 0.917, "formation_energy_eV_per_atom": -0.718, "structure_is_by_analogy": true}, {"formula": "C", "share_of_atoms": 0.083}], "energy_above_that_mixture_meV_per_atom": -30}, "measured": ["Measured at an unlisted temperature: a = 4.454 Å (Wyckoff, Crystal Structures, volume 1, 1963; COD 9008731). The relaxed volume is 0.5% larger.", "The measured bulk modulus is 344 GPa, at room temperature (quoted by Lu et al., Acta Materialia, 2007).", "The measured isotropic shear modulus is 216 GPa, at room temperature (quoted by Lu et al., Acta Materialia, 2007).", "The measured isotropic Young's modulus is 537 GPa, at room temperature (quoted by Lu et al., Acta Materialia, 2007).", "The measured isotropic Poisson's ratio is 0.24, at room temperature (quoted by Lu et al., Acta Materialia, 2007).", "The measured hardness is 16.7 GPa, on a bulk sample (quoted by Magnuson et al., arXiv:2112.14099, 2021).", "The measured Debye temperature is 590 K, from the normal-state heat capacity, on a pressed powder (Shang et al., arXiv:2006.02321, 2020).", "The measured mean linear thermal expansion is 6.25 × 10⁻⁶/K, as a mean over that range, from 296 to 1,273 K, by optical dilatometry, on a dense, pure sample (Brizes, thesis, 1970).", "The measured resistivity is 25 μΩ cm, at an unstated temperature, on a bulk sample (quoted by Magnuson et al., arXiv:2112.14099, 2021).", "The measured electron–phonon coupling is about 0.65, from the critical temperature with a pseudopotential of 0.13, by McMillan's formula, on a pressed powder (Shang et al., arXiv:2006.02321, 2020).", "The measured superconducting critical temperature is 10.3 K, by magnetic susceptibility, on a powder (Shang et al., arXiv:2006.02321, 2020).", "The measured Sommerfeld coefficient is 3.1 ± 0.8 mJ/K² per mole of formula units, from the normal state's heat capacity, on a pressed powder (Shang et al., arXiv:2006.02321, 2020).", "Measured: Sommerfeld coefficient 1.6 mJ/(K²·mol of atoms) (B1, low-temperature specific heat).", "Measured: Sommerfeld coefficient 1.6 mJ/(K²·mol of atoms) (nearly stoichiometric composition).", "Measured: cohesive energy 8.46 eV per atom (NaCl type).", "Measured: cohesive energy 8.51 eV per atom (cubic, atomization energy from thermochemical data at 298 K).", "Measured: density 14800 kg/m³ (rock salt).", "Measured: density 14.53 g/cm³ (rock-salt (B1), X-ray diffraction).", "Measured: density 14.5 g/cm³ (fcc).", "Measured: formation enthalpy -35 kcal/mol, or -0.759 eV/atom (298 K).", "Measured: formation enthalpy -142 kJ/mol (298 K).", "Measured: formation enthalpy -144.1 kJ/mol (compiled thermochemical value).", "Measured: volume 11.04 Å³/atom (diffraction)."], "notes_on_the_results": {"notes": ["Through its 6 C, Ta shares edges with 12 Ta, and corners with 6 Ta (Ta–C–Ta 180°).", "The relaxed crystal is itself among the listed phases, one from the Materials Project, and the Materials Project or the COD lists a sample in its space group.", "No lower state came from starting with parallel spins."]}, "run_times": {"relaxation_and_ground_state": ["r²SCAN single point, 4 runs (2 atoms): from 4 s (13×13×13 k-mesh, light settings) to 10 s (7×7×7 k-mesh, spin-polarised) on 4 vCPUs (Intel Xeon), summing to 24 s.", "r²SCAN relaxation, 2 runs (2 atoms, 4 steps): 6 s (16×16×16 k-mesh) and 8 s (21×21×21 k-mesh) on 4 vCPUs (Intel Xeon).", "r²SCAN single point with band energies (2 atoms, 2,000 k-points, bands at 298 k-points): 5 s on 4 vCPUs (Intel Xeon).", "r²SCAN single point with density of states (2 atoms, 18×18×18 k-mesh): 5 s on 4 vCPUs (Intel Xeon).", "r²SCAN+SOC single point with density of states (2 atoms, 18×18×18 k-mesh): 9 s on 4 vCPUs (Intel Xeon).", "Together these used 3.8 vCPU-minutes."]}}